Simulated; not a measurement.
{"formula": "Pt6Ga8Al", "space_group": "R-3", "property": "plasma frequency and Fermi velocity", "method": {"name": "r²SCAN", "program": "The DFT code and BoltzTraP2 26.3.1", "known_error": "In our tests on 28 metals, its plasma frequencies missed the measured ones by 13% in the median and were mostly too high, most of all in the magnets Fe and FeSn, at 1.7 and 2.6 times the measured."}, "notes": ["BoltzTraP2 interpolated the bands from 1342 irreducible k-points. The sums over the Fermi surface are at 300 K, without spin–orbit coupling. The plasma frequency is Drude's, unscreened. All electrons are taken to have one mean free path λ, which isn't calculated. Correlations that make electrons heavier are left out."], "structure": {"cell": {"a": 7.364, "c": 15.616}, "sites": [["Pt", "18f", -0.0003, 0.332, 0.0544], ["Ga", "6c", 0, 0, 0.3328], ["Ga", "18f", 0.0019, 0.6727, 0.1187], ["Al", "3a", 0, 0, 0]], "relaxed_in": "r²SCAN", "starting_structure": "a calculated one from the Alexandria database"}, "values": {"plasma_frequency_eV": 5.06, "rms_fermi_velocity_1e5_m_per_s": 8.56, "resistivity_times_mean_free_path_1e-16_ohm_m2": 18.1, "lowest_plasma_frequency_eV": 4.05, "highest_plasma_frequency_eV": 5.49, "resistivity_times_mean_free_path_along_best_axis_1e-16_ohm_m2": 15.7, "resistivity_times_mean_free_path_along_worst_axis_1e-16_ohm_m2": 26.2}, "ground_state": {"method": "r²SCAN", "program": "dft", "energy_above_hull_meV_per_atom": 22, "magnetic_order": "none"}, "notes_on_the_results": {"notes": ["The plasma frequency is 5.49 eV in the ab plane and 4.05 along c, with a root mean square of 5.06. On their own k-mesh, these sums have 0.22 states per eV and atom at the Fermi level.", "The resistivity times λ is 15.7 × 10⁻¹⁶ Ω m² in the ab plane and 26.2 along c, with a harmonic mean of 18.1."]}, "run_times": {"this_property": ["r²SCAN single point with band energies, 8 runs (15 atoms, 162 k-points): from 13 s (bands at 172 k-points) to 51 s (bands at 671 k-points) on 16 vCPUs, summing to 4.6 min.", "BoltzTraP2, band interpolation and Boltzmann transport, 4 runs (15 atoms): from 10 s (3 bands, 56 irreducible k-points) to 15 s (4 bands, 1,342 irreducible k-points) on 4 vCPUs (Intel Xeon), summing to 47 s.", "Together these used 76 vCPU-minutes."]}}